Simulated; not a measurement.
{"formula": "HfZrCo", "space_group": "Fmmm", "property": "magnetocrystalline anisotropy and orbital moments", "method": {"name": "r²SCAN with spin–orbit coupling, in the projected form, by second variation, summed by tetrahedra", "program": "dft", "known_error": "On 20 ferromagnetic metals in our tests, given their measured structures and orders, it had the measured easy direction for 16 and the anisotropy constant within a factor of two for 10, but another order can reverse its sign. r²SCAN has no unique form for spins that can tilt. On 60 random magnets with small cells, in the DFT code but with smearing, older PAW data and coarser k-meshes, the spin–orbit part in its multicollinear form, which we trust less, differed from the projected form's by a median of 21%, and had the other sign for 6. In the projected form, second variation came within 10% of self-consistent runs for 56 of the 58 of those that had both."}, "notes": ["With so heavy an element, second variation can be a third off a self-consistent result.", "The anisotropy is for 0 K, and includes the dipolar energy. We haven't tested the orbital moments against measurements.", "The remaining notes are on the crystal's structure and ground state.", "r²SCAN puts the magnetic metals Cr, Fe and Co too low in energy beside many of their compounds, so one that has been made can seem unstable, most of all where that element is among its competing phases.", "r²SCAN can give a metal moments that are too large, or that the real one lacks, and can choose the wrong order."], "values": {"anisotropy_constant_MJ_per_m3": 0.19, "anisotropy_energy_meV_per_magnetic_atom": 0.066, "easy_axis": "c", "hard_axis": "b", "direction_is_clear_of_the_k_point_error": true, "orbital_moments_μB": {"spins along c": {"Co": 0.045}, "spins along a": {"Co": 0.05}}}, "structure": {"cell": {"a": 5.561, "b": 8.815, "c": 8.943}, "sites": [["Hf", "8i", 0, 0, 0.1758], ["Zr", "8h", 0, 0.3249, 0], ["Co", "8f", 0.25, 0.25, 0.25]], "relaxed_in": "r²SCAN", "starting_structure": "a calculated one from the Open Quantum Materials Database"}, "ground_state": {"method": "r²SCAN", "program": "dft", "energy_above_hull_meV_per_atom": 87, "magnetic_order": "antiferromagnetic"}, "notes_on_the_results": {"notes": ["In the calculated order, spins are opposed in all of the Co–Co pairs at 2.78 Å. The real crystal's pattern can be another.", "Spin–orbit coupling is added to the collinear state by second variation. In r²SCAN the spin moments within atomic spheres are Co ±0.86 μB.", "The easiest direction is c. Spins along a cost 0.066 meV per magnetic atom more, and along b, the hardest, 0.159. The barrier between the first two is K = 0.192 MJ/m³, to within about 0.045 from the k-points and how they are summed.", "In meV per magnetic atom, the energy along a less that along c is made of +0.0315 from spin–orbit coupling in second variation with smearing, +0.0311 from removing the smearing and +0.0031 from the dipolar fields between the atoms (without a sample's shape). Half the change in each element's spin–orbit energy is Hf −0.0458, Zr +0.0072, Co +0.0692. That splits what two elements cause together equally between them, and would add up to the first part if second order were exact. The shares leave out what removing the smearing adds, so they are at best a rough guide to which element causes the anisotropy.", "Orbital moments are means over a site's atoms, projected on orthogonalised (Löwdin) atomic orbitals, in second variation, and positive where parallel to the atom's spin.", "The dipolar part is summed over the spin density of the run without spin–orbit coupling. It leaves out each atom's field on itself, taking an atom to be all the points that lie nearest to it. With touching spheres as the atoms, it would be +0.002 meV per magnetic atom, in place of +0.003.", "In its projected form, r²SCAN sees the spin density only along the direction that is being tested, so a tilt of the spins away from that direction has no exchange field.", "The finest k-mesh has 1,440 points. The directions' energies are summed on it by tetrahedra, which have no smearing but converge more slowly with the k-mesh. The density, the spin and orbital moments and the elements' shares have a Gaussian smearing of 0.1 eV. The PAW data and the cutoff, of 561 eV, are the defaults of the DFT code."]}, "run_times": {"this_property": ["r²SCAN single point (12 atoms, 180 k-points, spin-polarised): 47 s on 8 vCPUs (Intel Xeon).", "NumPy and SciPy, dipolar sum over the spin density: 8 s on 8 vCPUs (Intel Xeon).", "r²SCAN single point with force-theorem magnetic anisotropy, continued from the converged state (12 atoms, 180 k-points, 1,440-point k-mesh for the non-self-consistent bands, spin-polarised): 6.3 min on 8 vCPUs (Intel Xeon).", "Together these used 58 vCPU-minutes."]}}